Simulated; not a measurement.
{"formula": "C13H10Br2N2", "space_group": "C2/c", "property": "refractive index and optical absorption", "method": {"name": "r²SCAN+rVV10 by independent particles, moved to HSE06's gap, without excitons, local fields, phonons or spin–orbit coupling", "program": "dft", "known_error": "In our tests on three crystals of molecules or rare-gas atoms the refractive index was 6 to 9% too high, partly because their relaxed cells are denser than the measured ones."}, "notes": ["Local fields, which are strong in a molecule or a molecular ion, would lower the index most along its bonds, and can halve the birefringence.", "The onsets rest on HSE06's gap, which is too narrow in such crystals, and leave out excitons, which lower a real edge and so take back much of that error, or reverse it. In our two tests, that gap lay 0.3 and 0.4 eV above the measured edge of absorption.", "Coordinates of k are in the reciprocal axes of the conventional cell.", "The remaining notes are on the crystal's structure and ground state.", "In a crystal of molecules, the gap in r²SCAN+rVV10 was typically 35 to 45% narrower than by G₀W₀ in our tests."], "caution": "Some of these results are doubtful; see the notes after them.", "values": {"refractive_index_at_long_wavelengths": 1.81, "electronic_permittivity": 3.28, "refractive_index_at_589_nm": 1.86, "refractive_index_at_589_nm_by_polarisation": {"at 5° from c": 1.69, "along b": 1.8, "nearly perpendicular to the bc plane": 2.07}, "birefringence_at_long_wavelengths": 0.321, "birefringence_at_589_nm": 0.376, "abbe_number": 23, "onset_of_direct_absorption_at_1_per_μm_eV": 4.55, "onset_above_band_gap_eV": 0.07, "onset_of_direct_absorption_at_10_per_μm_eV": 4.63, "direct_absorption_at_589_nm_per_μm": 0, "efficiency_of_an_ideal_solar_cell_0.5_μm_thick_by_direct_absorption_percent": 0.0}, "structure": {"cell": {"a": 12.76, "b": 10.516, "c": 9.149, "beta": 104.9}, "sites": [["C", "4e", 0, 0.0516, 0.25], ["C", "8f", 0.0283, 0.268, 0.5422], ["C", "8f", 0.0624, 0.1728, 0.7866], ["C", "8f", 0.0805, 0.2576, 0.9292], ["C", "8f", 0.0932, 0.0342, 0.8352], ["C", "8f", 0.106, 0.2224, 0.659], ["C", "8f", 0.2185, 0.2216, 0.6709], ["H", "8f", 0.0265, 0.1143, 0.1718], ["H", "8f", 0.0417, 0.3097, 0.4404], ["H", "8f", 0.1042, 0.0253, 0.9573], ["H", "8f", 0.143, 0.2219, 0.0249], ["H", "8f", 0.1712, 0.0086, 0.8147], ["N", "8f", 0.1882, 0.2826, 0.3096], ["Br", "8f", 0.1332, 0.4329, 0.9052]], "relaxed_in": "r²SCAN+rVV10", "starting_structure": "a measured one from the Crystallography Open Database"}, "ground_state": {"method": "r²SCAN+rVV10", "program": "dft", "energy_above_hull_meV_per_atom": 376, "magnetic_order": "none"}, "notes_on_the_results": {"notes": ["Every transition is moved up by 0.95 eV, which makes the least direct gap 4.48 eV, as in HSE06. That is also its band gap.", "The transition across r²SCAN+rVV10's least direct gap, at the zone-boundary point k = (1, 0, 0), is weak: its Kane energy 2|p|²/m is 0.09 eV, as a mean over polarisations. The first transition at that point whose mean Kane energy is 1 eV or more lies 0.18 eV higher.", "Some polarisation reaches 1 per μm at 4.52 eV, and at 4.65 eV all of them do, a spread of 0.13 eV. The first polarisation lies nearly perpendicular to the bc plane and the last at 8° from c, 86° apart.", "Up to 11 eV, the mean ε₂, smoothed by 0.1 eV, has peaks of 5.0 at 4.8 eV, 2.0 at 7.3 eV and 4.1 at 9.2 eV.", "Spin–orbit coupling, which is left out, narrows the band gap by 0.06 eV, and may move the onsets by as much.", "The remaining notes are on the crystal's structure and ground state.", "Its volume ends 6% smaller than in the measured structure from which it began. The calculation leaves out thermal and zero-point expansion."]}, "run_times": {"this_property": ["HSE06 single point with band energies (54 atoms, 12 k-points, bands at 3 k-points): 28 s on 16 vCPUs (AMD EPYC).", "r²SCAN+rVV10 single point with independent-particle optics (54 atoms, 32 k-points, 16-point k-mesh for the optics, 224 bands, k·p interpolation between the k-points): 32 s on 16 vCPUs (AMD EPYC).", "r²SCAN+rVV10 single point with independent-particle optics (54 atoms, 32 k-points, 1 k-point for the optics, 85 empty bands): 21 s on 16 vCPUs (AMD EPYC).", "Together these used 22 vCPU-minutes."]}}